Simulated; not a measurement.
{"material": "I4/mcm Ta₂Si(112) on P-3m1 PtSe₂(0001)", "family": "joints between two conductors", "design": {"substrate": "PtSe2", "film": "Ta2Si", "fit": 1}, "method": "One abrupt interface between two stoichiometric slabs in vacuum, at 0 K, with the film strained to the substrate. Indices are on the axes of each space group's standard setting. Each crystal was relaxed beforehand in r²SCAN+rVV10 in VASP. The learned potential PET-MAD ranked its faces and endings, and with D3 chose the arrangement, and but for magnetic metals and some other magnets set the film's thinning and inner displacements and each slab's far face, which DFT holds as they are. r²SCAN+rVV10 in our DFT code (PAW, 480 eV, dipole correction) relaxed up to 6 Å on each side of the interface, and the same atoms of each slab alone, for up to three pairs of endings. The values are those of the pair with the highest work of separation less the cost of its two cuts, which is the potential's less what the bare slabs gain in DFT.", "check_against_measurements": {"summary": "The works were compared with published values for 30 pairs. The 6 pairs of solid elements, whose values rest on estimated surface energies, were 0.27 J/m² off (root mean square), but the 24 of a metal on a carbide, nitride or boride, mostly measured as liquid drops and then raised by 28% (the median by which the solid metals' calculated surface energies exceed their liquids' measured surface tensions), were 1.3 J/m² too high on average, and their differences hardly beat predicting none (1.15 against 1.26 J/m²). The work functions of 41 faces, nearly all of elements, were 0.31 eV off, and 0.11 eV too low on average. Works between other compounds, and the distance, are unchecked. About a fifth of the library was added after this comparison: most of its magnets, ordered alloys and semimetals, every crystal of over 24 atoms, and those with Pr, Nd or a noble gas.", "properties": {"work of separation": {"bar": "missed, with an error in a change of 1.18 J/m², against a bar of 0.45 and 1.44 for predicting no change", "least_change_taken_as_resolved": "1.45 J/m²"}, "contact potential": {"bar": "missed, with an error in a change of 0.41 eV, against a bar of 0.30 and 0.82 for predicting no change", "least_change_taken_as_resolved": "0.45 eV"}}}, "warnings": ["Nothing tests how far the two crystals would react in time, or whether this interface could be grown. Other faces, endings or oxygen contents can give very different values."], "caution": "Some of these results are doubtful; see the notes after them.", "substrate": {"formula": "PtSe2", "space_group": "P-3m1", "lattice_lengths_A": [3.73, 3.73, 5.346], "face": "(0001)", "cells_in_the_ending": 1, "outer_planes_before_relaxing": "Se, Pt at 1.3 Å, Se at 2.6 Å", "on_the_relaxed_bare_face": "each element's outermost atom lies at a depth of 0.0 Å for Se and 1.3 Å for Pt", "bare_work_function_eV": 4.95}, "film": {"formula": "Ta2Si", "space_group": "I4/mcm", "lattice_lengths_A": [6.152, 6.152, 5.042], "face": "(112)", "cells_in_the_ending": 1, "outer_planes_before_relaxing": "Ta, Ta at 0.8 Å, Ta₂Si₂ at 1.5 Å, Ta at 2.2 Å", "on_the_relaxed_bare_face": "each element's outermost atom lies at a depth of 0.0 Å for Ta and 1.0 Å for Si", "note": "The lattice lengths are the unstrained crystal's, and the bare levels the strained film's.", "bare_work_function_eV": 3.73}, "fit": "2 cells of Ta₂Si(112) on 7 of PtSe₂(0001), with [1-31] along [5-4-10], in 84.4 Å² and 135 atoms; the film is strained by −1.8% and −1.9% in the plane and +1.3% along its normal", "values": {"work_of_separation_J_per_m2": 2.03, "shortest_distance_across_A": 2.55, "contact_potential_eV": -1.21}, "standard_errors": {"contact_potential_eV": 0.17}, "definitions": {"work_of_separation_J_per_m2": "The energy to part the interface into two relaxed slabs, with the film still strained.", "shortest_distance_across_A": "The shortest distance between an atom of the substrate and one of the film.", "contact_potential_eV": "The film's work function less the substrate's, on the bare faces that join.", "standard_errors": "Rough allowances for tied endings, a field in a slab, charge in r²SCAN's bands or a semimetal's gap on the k-mesh. They aren't statistical, and leave out the method's own error."}, "search": ["the learned potential PET-MAD, with D3's dispersion, relaxed 96 placings of 3 pairs of endings, and has a work of separation of 2.27 J/m² for this one", "PtSe₂ ends, before relaxing and in one cell of its face, in Se, Pt at 1.3 Å, Se at 2.6 Å", "Ta₂Si ends, before relaxing and in one cell of its face, in Ta, Ta at 0.8 Å, Ta₂Si₂ at 1.5 Å, Ta at 2.2 Å"], "other_endings": ["in the same DFT with Ta₂Si ending in Ta, Ta₂Si₂ at 0.7 Å, Ta at 1.4 Å, Ta at 2.2 Å, which ranks 0.26 J/m² behind: contact potential −0.84 eV and work of separation 1.62 J/m², with a bare work function of 4.10 eV for Ta₂Si and Ta–Se nearest across (its joined cell's furthest atom, of Se, moved 0.57 Å)", "in the same DFT with Ta₂Si ending in Ta₂Si₂, Ta at 0.7 Å, Ta at 1.5 Å, Ta₂Si₂ at 2.2 Å, which ranks 0.68 J/m² behind: contact potential −0.78 eV and work of separation 1.36 J/m², with a bare work function of 4.17 eV for Ta₂Si and Si–Se nearest across (its joined cell's furthest atom, of Se, moved 0.45 Å)"], "bonding": "shortest distance across 2.55 Å (Ta–Se, the film's atom first); contacts within 1.17 times their covalent radii and 0.7 Å of both atoms' shortest: Ta–Se 16.6 per nm² at 2.55–3.19 Å, Si–Se 1.2 per nm² at 2.56 Å, Ta–Pt 2.4 per nm² at 2.89–2.93 Å", "structure": {"cell_A": [[-1.865, 9.692, 0.0], [-7.461, -6.461, 0.0], [0.0, 0.0, 40.32]], "symbols": "Se Pt Se Se Pt Se Se Pt Se Se Pt Se Se Pt Se Se Pt Se Se Pt Se Se Pt Se Se Pt Se Se Pt Se Se Pt Se Se Pt Se Se Pt Se Se Pt Se Se Pt Se Se Pt Se Se Pt Se Se Pt Se Se Pt Se Se Pt Se Se Pt Se Ta Ta Si Si Ta Ta Ta Ta Si Si Ta Ta Ta Ta Si Si Ta Ta Ta Ta Si Si Ta Ta Ta Ta Si Si Ta Ta Ta Ta Si Si Ta Ta Ta Ta Si Si Ta Ta Ta Ta Si Si Ta Ta Ta Ta Si Si Ta Ta Ta Ta Si Si Ta Ta Ta Ta Si Si Ta Ta Ta Ta Si Si Ta Ta", "substrate_atoms": 63, "positions_from_the_learned_potential_A": [[-3.72, -2.15, 6.73], [-5.59, -3.23, 8.04], [-5.59, -1.08, 9.32], [-3.73, -2.15, 12.02], [-5.6, -3.23, 13.32], [-5.6, -1.08, 14.63], [-3.63, -2.27, 16.94], [-5.51, -3.15, 18.31], [-5.49, -1.1, 19.69], [-5.59, 1.08, 6.73], [-7.46, -0.0, 8.04], [-7.46, 2.15, 9.32], [-5.6, 1.08, 12.02], [-7.46, -0.0, 13.32], [-7.46, 2.15, 14.63], [-5.52, 0.93, 16.93], [-7.37, 0.0, 18.37], [-7.43, 2.2, 19.62], [-1.86, 1.08, 6.73], [-3.72, -0.0, 8.04], [-3.73, 2.15, 9.32], [-1.87, 1.08, 12.02], [-3.73, -0.0, 13.32], [-3.73, 2.15, 14.63], [-1.82, 0.98, 17.06], [-3.64, -0.15, 18.24], [-3.94, 2.17, 19.75], [-3.72, 4.31, 6.73], [-5.59, 3.23, 8.04], [-5.59, 5.38, 9.32], [-3.73, 4.31, 12.02], [-5.6, 3.23, 13.32], [-5.6, 5.38, 14.63], [-3.77, 4.33, 17.22], [-5.67, 3.19, 18.26], [-5.53, 5.3, 20.3], [-7.46, 4.31, 6.73], [-9.32, 3.23, 8.04], [-7.46, -4.31, 9.32], [-7.46, 4.31, 12.02], [0.0, 0.0, 13.32], [-7.46, -4.31, 14.63], [-7.56, 4.37, 17.18], [-0.09, -0.04, 18.49], [-0.55, 1.98, 20.02], [-7.46, -2.15, 6.73], [-1.86, 3.23, 8.04], [-1.86, 5.38, 9.32], [-7.46, -2.15, 12.02], [-1.87, 3.23, 13.32], [-1.87, 5.38, 14.63], [-7.63, -2.23, 17.35], [-2.06, 3.19, 18.55], [-1.2, 5.96, 20.46], [-1.86, 7.54, 6.73], [-3.72, 6.46, 8.04], [-1.86, -1.08, 9.32], [-1.87, 7.54, 12.02], [-3.73, 6.46, 13.32], [-1.87, -1.08, 14.63], [-1.94, 7.42, 17.29], [-3.84, 6.32, 18.62], [-1.96, -1.17, 19.88], [-7.38, 2.79, 33.32], [-8.25, 0.28, 33.32], [-4.76, 2.81, 33.59], [-6.21, -1.36, 33.59], [-5.65, -3.74, 32.68], [-5.59, 0.76, 32.14], [-7.7, -1.55, 31.32], [-1.16, 2.28, 31.32], [-5.13, -1.63, 31.29], [-3.76, 2.36, 31.29], [-7.83, 1.54, 30.57], [-5.9, -3.66, 29.85], [-5.16, 2.06, 29.13], [-6.05, -0.52, 29.13], [-7.24, 3.6, 29.12], [-1.18, 6.01, 29.13], [-8.15, -2.86, 28.42], [-7.99, 1.58, 27.66], [-5.38, -2.36, 26.94], [-6.32, -4.98, 26.94], [-7.47, -0.84, 26.93], [-6.09, 3.19, 26.94], [-5.56, 0.76, 26.25], [-0.81, 3.63, 25.44], [-7.54, 2.9, 24.76], [-8.44, 0.28, 24.77], [-4.94, 2.82, 24.75], [-6.33, -1.25, 24.77], [-5.82, -3.67, 24.0], [-5.71, 0.82, 23.34], [-7.78, -1.56, 22.63], [-1.25, 2.25, 22.53], [-5.2, -1.53, 22.52], [-3.83, 2.37, 22.49], [-7.94, 1.54, 22.05], [-5.94, -3.51, 21.12], [-2.71, 1.17, 33.32], [-3.59, -1.34, 33.32], [-7.55, -5.27, 33.59], [-3.41, 6.72, 33.59], [-2.85, 4.34, 32.68], [-2.79, 8.84, 32.14], [-4.91, 6.53, 31.32], [-5.82, 3.89, 31.32], [-2.34, 6.45, 31.29], [-8.42, 3.97, 31.29], [-3.17, -0.08, 30.57], [-3.1, 4.42, 29.85], [-0.49, 0.44, 29.13], [-3.25, 7.56, 29.13], [-2.57, 1.99, 29.12], [-3.98, -2.07, 29.13], [-5.35, 5.21, 28.42], [-3.32, -0.04, 27.66], [-2.58, 5.72, 26.94], [-3.52, 3.09, 26.94], [-4.68, 7.23, 26.93], [-1.43, 1.58, 26.94], [-2.76, 8.83, 26.24], [-5.47, 5.24, 25.44], [-2.87, 1.28, 24.76], [-3.76, -1.32, 24.76], [-0.28, 1.21, 24.74], [-3.56, 6.82, 24.75], [-3.03, 4.38, 24.01], [-1.05, -0.79, 23.29], [-5.02, 6.62, 22.55], [-5.92, 3.89, 22.57], [-2.48, 6.46, 22.59], [-6.6, -5.7, 22.47], [-3.24, -0.05, 21.85], [-3.14, 4.42, 21.01]], "relaxed_positions_A": [[-3.72, -2.15, 6.73], [-5.59, -3.23, 8.04], [-5.59, -1.08, 9.32], [-3.73, -2.15, 12.02], [-5.6, -3.23, 13.32], [-5.6, -1.08, 14.63], [-3.67, -2.22, 17.0], [-5.52, -3.16, 18.37], [-5.51, -1.09, 19.7], [-5.59, 1.08, 6.73], [-7.46, -0.0, 8.04], [-7.46, 2.15, 9.32], [-5.6, 1.08, 12.02], [-7.46, 0.0, 13.32], [-7.46, 2.15, 14.63], [-5.55, 0.94, 16.91], [-7.37, 0.02, 18.38], [-7.41, 2.23, 19.65], [-1.86, 1.08, 6.73], [-3.72, -0.0, 8.04], [-3.73, 2.15, 9.32], [-1.87, 1.08, 12.02], [-3.73, 0.0, 13.32], [-3.73, 2.15, 14.63], [-1.83, 1.04, 17.07], [-3.7, -0.08, 18.25], [-3.98, 2.13, 19.72], [-3.72, 4.31, 6.73], [-5.59, 3.23, 8.04], [-5.59, 5.38, 9.32], [-3.73, 4.31, 12.02], [-5.6, 3.23, 13.32], [-5.6, 5.38, 14.63], [-3.78, 4.37, 17.2], [-5.67, 3.25, 18.28], [-5.41, 5.28, 20.43], [-7.46, 4.31, 6.73], [-9.32, 3.23, 8.04], [-7.46, -4.31, 9.32], [-7.46, 4.31, 12.02], [0.0, 0.0, 13.32], [-7.46, -4.31, 14.63], [-7.56, 4.4, 17.21], [-0.09, 0.01, 18.51], [-0.56, 2.06, 20.09], [-7.46, -2.15, 6.73], [-1.86, 3.23, 8.04], [-1.86, 5.38, 9.32], [-7.46, -2.15, 12.02], [-1.87, 3.23, 13.32], [-1.87, 5.38, 14.63], [-7.65, -2.22, 17.39], [-2.09, 3.26, 18.59], [-1.21, 6.05, 20.49], [-1.86, 7.54, 6.73], [-3.72, 6.46, 8.04], [-1.86, -1.08, 9.32], [-1.87, 7.54, 12.02], [-3.73, 6.46, 13.32], [-1.87, -1.08, 14.63], [-1.89, 7.46, 17.25], [-3.84, 6.41, 18.52], [-1.98, -1.11, 19.83], [-7.45, 2.82, 33.47], [-8.33, 0.3, 33.47], [-4.83, 2.84, 33.74], [-6.28, -1.33, 33.74], [-5.72, -3.71, 32.83], [-5.66, 0.79, 32.29], [-7.78, -1.52, 31.47], [-1.23, 2.3, 31.47], [-5.21, -1.6, 31.44], [-3.83, 2.38, 31.44], [-7.9, 1.56, 30.72], [-5.97, -3.63, 30.0], [-5.23, 2.08, 29.28], [-6.12, -0.49, 29.28], [-7.31, 3.63, 29.27], [-1.26, 6.04, 29.28], [-8.22, -2.84, 28.57], [-8.06, 1.61, 27.81], [-5.46, -2.33, 27.09], [-6.39, -4.96, 27.09], [-7.55, -0.82, 27.08], [-6.17, 3.22, 27.09], [-5.65, 0.79, 26.34], [-0.83, 3.64, 25.6], [-7.57, 2.94, 24.88], [-8.48, 0.27, 24.87], [-4.98, 2.83, 24.86], [-6.37, -1.25, 24.86], [-5.84, -3.66, 24.12], [-5.71, 0.82, 23.43], [-7.81, -1.54, 22.69], [-1.27, 2.26, 22.61], [-5.21, -1.53, 22.61], [-3.84, 2.36, 22.58], [-7.93, 1.56, 22.12], [-5.86, -3.55, 21.22], [-2.79, 1.2, 33.47], [-3.66, -1.31, 33.47], [-7.63, -5.24, 33.74], [-3.48, 6.74, 33.74], [-2.92, 4.36, 32.83], [-2.86, 8.86, 32.29], [-4.98, 6.55, 31.47], [-5.89, 3.92, 31.47], [-2.41, 6.48, 31.44], [-8.49, 4.0, 31.44], [-3.24, -0.05, 30.72], [-3.17, 4.45, 30.0], [-0.57, 0.47, 29.28], [-3.33, 7.58, 29.28], [-2.65, 2.02, 29.27], [-4.05, -2.04, 29.28], [-5.42, 5.24, 28.57], [-3.4, -0.01, 27.81], [-2.66, 5.75, 27.09], [-3.6, 3.12, 27.09], [-4.75, 7.26, 27.08], [-1.5, 1.6, 27.09], [-2.85, 8.87, 26.33], [-5.48, 5.25, 25.6], [-2.89, 1.32, 24.88], [-3.8, -1.33, 24.89], [-0.31, 1.24, 24.84], [-3.59, 6.82, 24.87], [-3.06, 4.39, 24.13], [-1.07, -0.79, 23.4], [-5.02, 6.63, 22.68], [-5.95, 3.86, 22.65], [-2.5, 6.48, 22.67], [-6.62, -5.69, 22.58], [-3.22, -0.05, 21.93], [-3.03, 4.37, 21.14]], "largest_force_eV_per_A": 0.018}, "notes_on_the_results": {"warnings": ["PtSe₂ has few states at its Fermi level, which its faces, strain or doping can therefore move, and it's calculated without spin–orbit coupling. On this k-mesh its slab shows a gap of 0.35 eV, within which that level is unsure, and the standard errors allow half of it.", "The crystals have begun to react or mix, and the values include that. These atoms have lost at least half of their shortest bonds to their own crystal, and are bonded to the other: 1 Se of PtSe₂ (from Pt to Ta).", "The calculated cell of PtSe₂ differs in shape from its measured one by over 5%, so the fit and the strains may not be the real crystal's."]}, "run_times": ["structure search with the learned potential PET-MAD and D3 (135 atoms): 451 s on 16 vCPUs (AMD EPYC).", "r²SCAN+rVV10 relaxation of a slab in our DFT code, 7 runs (63 to 135 atoms): 43 to 601 s each on 16 vCPUs (AMD EPYC, Intel Xeon).", "r²SCAN+rVV10 single point of a slab in our DFT code, 3 runs (135 atoms): 461 to 857 s each on 60 vCPUs (Intel Xeon).", "r²SCAN+rVV10 single point of a slab in our DFT code, 4 runs (63 to 72 atoms): 97 to 250 s each on 16 vCPUs (AMD EPYC)."]}